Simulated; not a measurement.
{"series": "The ions of MoMe₆₋ₙClₙ, in the gas", "what_changes": "the number of Me ligands that Cl replaces, n", "about": "These values are gathered from the members' own records, and the series may have further members that aren't given here. A pair of members is compared in the methods that have both. The methods disagree on it if two put it in opposite orders, each by more than any stated margin, and it's otherwise too close to tell if one is within that margin. Signs are counted likewise. A percentage is null where the mean size is within the margin. Agreement between methods doesn't show that they're right.", "quantities": [{"quantity": "the vertical ionisation energy, in eV", "methods_and_checks": ["Single points in PySCF, in a triple-zeta basis with diffuse functions (quadruple zeta for CCSD(T)), on ωB97X-D3(BJ) structures, with a shared spin–orbit shift and, unless the value is vertical, zero-point energy. A member may never have been made. The check that follows covers only the members that are marked as within it. On 24 measured vertical ionisation energies of transition metals' compounds (d⁰ and d¹⁰ halides and oxides, metallocenes and two carbonyls), ωB97M-V is off by a mean of 0.22 eV (2.3%), which passes the limit of 5% that was set beforehand, as do its trends."], "members": [{"member": "MoMe6", "ωB97M-V": 8.73, "PBE0-D3(BJ)": 8.44, "r²SCAN-D4": 8.27, "B2GP-PLYP-D3(BJ)": 8.71, "CCSD(T)": 8.72}, {"member": "MoMeCl5", "ωB97M-V": 9.96, "PBE0-D3(BJ)": 9.69, "r²SCAN-D4": 9.51, "B2GP-PLYP-D3(BJ)": 9.86, "CCSD(T)": 9.91}, {"member": "MoCl6", "note": "In the reference determinant of B2GP-PLYP-D3(BJ), MoCl6⁺ at the neutral's structure is a mixture of spins (⟨S²⟩ is 0.95, against 0.75 for a pure doublet), which makes B2GP-PLYP-D3(BJ) less sure.", "ωB97M-V": 11.15, "PBE0-D3(BJ)": 10.74, "r²SCAN-D4": 10.49, "B2GP-PLYP-D3(BJ)": 11.04, "CCSD(T)": 10.95}], "agreement": {"margin": 0.05, "all methods": {"on_each_member's_sign": {"agree": 3, "disagree": 0}, "on_each_pair's_order": {"agree": 3, "disagree": 0}}, "PBE0-D3(BJ) against ωB97M-V": {"on_each_member's_sign": {"agree": 3, "disagree": 0}, "on_each_pair's_order": {"agree": 3, "disagree": 0}, "mean_difference": -0.323, "mean_absolute_difference_as_percent_of_the_mean_size": 3.3, "mean_absolute_difference_in_changes_between_members_as_percent_of_their_mean_size": 5.8}, "r²SCAN-D4 against ωB97M-V": {"on_each_member's_sign": {"agree": 3, "disagree": 0}, "on_each_pair's_order": {"agree": 3, "disagree": 0}, "mean_difference": -0.523, "mean_absolute_difference_as_percent_of_the_mean_size": 5.3, "mean_absolute_difference_in_changes_between_members_as_percent_of_their_mean_size": 8.7}, "B2GP-PLYP-D3(BJ) against ωB97M-V": {"on_each_member's_sign": {"agree": 3, "disagree": 0}, "on_each_pair's_order": {"agree": 3, "disagree": 0}, "mean_difference": -0.0767, "mean_absolute_difference_as_percent_of_the_mean_size": 0.8, "mean_absolute_difference_in_changes_between_members_as_percent_of_their_mean_size": 3.7}, "CCSD(T) against ωB97M-V": {"on_each_member's_sign": {"agree": 3, "disagree": 0}, "on_each_pair's_order": {"agree": 3, "disagree": 0}, "mean_difference": -0.0867, "mean_absolute_difference_as_percent_of_the_mean_size": 0.9, "mean_absolute_difference_in_changes_between_members_as_percent_of_their_mean_size": 7.9}}}, {"quantity": "the adiabatic ionisation energy, in eV", "methods_and_checks": ["Single points in PySCF, in a triple-zeta basis with diffuse functions (quadruple zeta for CCSD(T)), on ωB97X-D3(BJ) structures, with a shared spin–orbit shift and, unless the value is vertical, zero-point energy. A member may never have been made. Each ion has the lowest form that any start reached. Other isomers weren't searched for, and may lie lower. The check that follows covers only the members that are marked as within it. On 23 measured adiabatic ionisation energies of transition metals' compounds (small oxides, carbonyls, Cp compounds and three monofluorides), ωB97M-V is off by a mean of 0.22 eV (2.9%), which passes the limit of 5% that was set beforehand, as do its trends."], "members": [{"member": "MoMe6", "note": "MoMe6⁺ has 2 stretched or broken Mo–C bonds (3.24, 4.11 Å) and 1 new C–C contact at a bonding distance (1.53 Å). Without the long bonds, its pieces are C4H12Mo (Hirshfeld charge +0.90) and C2H6 (Hirshfeld charge +0.10). So this value isn't comparable with an intact ion's. ωB97M-V is 0.43 eV from CCSD(T) for this value, so the main value is unsure.", "ωB97M-V": 5.35, "PBE0-D3(BJ)": 5.28, "r²SCAN-D4": 5.47, "B2GP-PLYP-D3(BJ)": 5.66, "CCSD(T)": 5.78}, {"member": "MoMeCl5", "note": "MoMeCl5⁺ has 1 stretched or broken Mo–C bond (3.60 Å) and 1 new C–Cl contact at a bonding distance (1.80 Å). So this value isn't comparable with an intact ion's.", "ωB97M-V": 6.66, "PBE0-D3(BJ)": 6.75, "r²SCAN-D4": 6.98, "B2GP-PLYP-D3(BJ)": 6.99, "CCSD(T)": 6.98}, {"member": "MoCl6", "note": "MoCl6⁺ has 1 stretched or broken Mo–Cl bond (3.74 Å) and 1 new Cl–Cl contact at a bonding distance (1.98 Å). So this value isn't comparable with an intact ion's. ωB97M-V is 0.48 eV from CCSD(T) for this value, so the main value is unsure. CCSD(T) is unsure, since its triples move it by 0.71 eV for this value.", "ωB97M-V": 8.73, "PBE0-D3(BJ)": 9.1, "r²SCAN-D4": 9.54, "B2GP-PLYP-D3(BJ)": 9.51, "CCSD(T)": 9.21}], "agreement": {"margin": 0.05, "all methods": {"on_each_member's_sign": {"agree": 3, "disagree": 0}, "on_each_pair's_order": {"agree": 3, "disagree": 0}}, "PBE0-D3(BJ) against ωB97M-V": {"on_each_member's_sign": {"agree": 3, "disagree": 0}, "on_each_pair's_order": {"agree": 3, "disagree": 0}, "mean_difference": 0.13, "mean_absolute_difference_as_percent_of_the_mean_size": 2.6, "mean_absolute_difference_in_changes_between_members_as_percent_of_their_mean_size": 13.0}, "r²SCAN-D4 against ωB97M-V": {"on_each_member's_sign": {"agree": 3, "disagree": 0}, "on_each_pair's_order": {"agree": 3, "disagree": 0}, "mean_difference": 0.417, "mean_absolute_difference_as_percent_of_the_mean_size": 6.0, "mean_absolute_difference_in_changes_between_members_as_percent_of_their_mean_size": 20.4}, "B2GP-PLYP-D3(BJ) against ωB97M-V": {"on_each_member's_sign": {"agree": 3, "disagree": 0}, "on_each_pair's_order": {"agree": 3, "disagree": 0}, "mean_difference": 0.473, "mean_absolute_difference_as_percent_of_the_mean_size": 6.8, "mean_absolute_difference_in_changes_between_members_as_percent_of_their_mean_size": 13.9}, "CCSD(T) against ωB97M-V": {"on_each_member's_sign": {"agree": 3, "disagree": 0}, "on_each_pair's_order": {"agree": 3, "disagree": 0}, "mean_difference": 0.41, "mean_absolute_difference_as_percent_of_the_mean_size": 5.9, "mean_absolute_difference_in_changes_between_members_as_percent_of_their_mean_size": 4.7}}}, {"quantity": "the adiabatic electron affinity, in eV", "methods_and_checks": ["Single points in PySCF, in a triple-zeta basis with diffuse functions (quadruple zeta for CCSD(T)), on ωB97X-D3(BJ) structures, with a shared spin–orbit shift and, unless the value is vertical, zero-point energy. A member may never have been made. Each ion has the lowest form that any start reached. Other isomers weren't searched for, and may lie lower. The check that follows covers only the members that are marked as within it. On 36 measured adiabatic electron affinities of transition metals' compounds (mostly oxides and carbonyls, with only two halides), ωB97M-V is off by a mean of 0.20 eV (9.8%), which passes the limit of 12% that was set beforehand, as do its trends."], "members": [{"member": "MoMe6", "ωB97M-V": 2.0, "PBE0-D3(BJ)": 1.82, "r²SCAN-D4": 1.73, "B2GP-PLYP-D3(BJ)": 1.73}, {"member": "MoMeCl5", "ωB97M-V": 4.5, "PBE0-D3(BJ)": 4.19, "r²SCAN-D4": 3.97, "B2GP-PLYP-D3(BJ)": 3.95, "CCSD(T)": 4.23}, {"member": "MoCl6", "note": "ωB97M-V is 0.36 eV from CCSD(T) for this value, so the main value is unsure. CCSD(T) is unsure, since its triples move it by 0.65 eV for this value.", "ωB97M-V": 5.13, "PBE0-D3(BJ)": 4.72, "r²SCAN-D4": 4.42, "B2GP-PLYP-D3(BJ)": 4.42, "CCSD(T)": 4.77}], "agreement": {"margin": 0.05, "all methods": {"on_each_member's_sign": {"agree": 3, "disagree": 0}, "on_each_pair's_order": {"agree": 3, "disagree": 0}}, "PBE0-D3(BJ) against ωB97M-V": {"on_each_member's_sign": {"agree": 3, "disagree": 0}, "on_each_pair's_order": {"agree": 3, "disagree": 0}, "mean_difference": -0.3, "mean_absolute_difference_as_percent_of_the_mean_size": 7.7, "mean_absolute_difference_in_changes_between_members_as_percent_of_their_mean_size": 7.3}, "r²SCAN-D4 against ωB97M-V": {"on_each_member's_sign": {"agree": 3, "disagree": 0}, "on_each_pair's_order": {"agree": 3, "disagree": 0}, "mean_difference": -0.503, "mean_absolute_difference_as_percent_of_the_mean_size": 13.0, "mean_absolute_difference_in_changes_between_members_as_percent_of_their_mean_size": 14.1}, "B2GP-PLYP-D3(BJ) against ωB97M-V": {"on_each_member's_sign": {"agree": 3, "disagree": 0}, "on_each_pair's_order": {"agree": 3, "disagree": 0}, "mean_difference": -0.51, "mean_absolute_difference_as_percent_of_the_mean_size": 13.2, "mean_absolute_difference_in_changes_between_members_as_percent_of_their_mean_size": 14.1}, "CCSD(T) against ωB97M-V": {"on_each_member's_sign": {"agree": 2, "disagree": 0}, "on_each_pair's_order": {"agree": 1, "disagree": 0}, "mean_difference": -0.315, "mean_absolute_difference_as_percent_of_the_mean_size": 6.5, "mean_absolute_difference_in_changes_between_members_as_percent_of_their_mean_size": 14.3}}}, {"quantity": "the peak of the total cross section for ionisation by electrons, in Å²", "methods_and_checks": ["The binary-encounter-Bethe (BEB) model, on PySCF's Hartree–Fock orbitals with its threshold moved to DFT's ionisation energy, or on G₀W₀'s levels from ωB97X-D3(BJ). Both have core potentials beyond Ne. On 1 measured peak cross section of a transition metal's compound, BEB on Hartree–Fock's levels is off by 0.30 Å² (2.0%), but that is too few to judge."], "members": [{"member": "MoMe6", "BEB on Hartree–Fock's levels": 23.5, "BEB on G₀W₀'s levels": 27.4}, {"member": "MoMeCl5", "BEB on Hartree–Fock's levels": 21.7, "BEB on G₀W₀'s levels": 25.8}, {"member": "MoCl6", "BEB on Hartree–Fock's levels": 21.7, "BEB on G₀W₀'s levels": 25.7}], "agreement": {"BEB on G₀W₀'s levels against BEB on Hartree–Fock's levels": {"on_each_member's_sign": {"agree": 3, "disagree": 0}, "on_each_pair's_order": {"agree": 2, "disagree": 0, "too_close_to_tell": 1}, "mean_difference": 4.0, "mean_absolute_difference_as_percent_of_the_mean_size": 17.9, "mean_absolute_difference_in_changes_between_members_as_percent_of_their_mean_size": 11.1}}}, {"quantity": "the mean static electronic polarisability, in Å³", "methods_and_checks": ["ωB97M-V without its VV10 term, in PySCF, with all electrons in x2c-TZVPPall and diffuse functions. The polarisability is the electronic part alone, from the dipole in small static fields. The check that follows covers only the members that are marked as within it. On 16 measured polarisabilities (of hydrides, halides, three metallocenes and OsO4), ωB97M-V is off by a mean of 0.31 Å³ (3.6%), which passes the limit of 6% that was set beforehand, as do its trends."], "members": [{"member": "MoMe6", "ωB97M-V": 20.4}, {"member": "MoMeCl5", "ωB97M-V": 21.2}, {"member": "MoCl6", "ωB97M-V": 22.5}]}]}